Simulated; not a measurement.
{"formula": "InSb", "space_group": "F-43m", "property": "a first look at the mean thermal expansion and, from orthorhombic up, each axis's", "method": {"name": "quasi-harmonic phonons in a learned potential, starting from the crystal as relaxed in r²SCAN+rVV10", "program": "the learned potential PET-OMat", "settings": {"potential": "PET-OMat"}, "run_in": "PET-OMat", "in_general": "The potential, not DFT, relaxes the crystal, whose phonons are calculated with it pulled and pushed. Grüneisen's relation gives the expansion, at the volume of 0 K. A potential's phonons can change erratically with strain. Which axis expands most is often wrong. The potential gives the forces and stresses. Our own scripts relax the crystal and take its compliance and force constants by finite differences, phonopy interpolates those, and the scripts sum over the modes."}, "structure": {"cell": {"a": 6.522}, "sites": [["In", "4a", 0, 0, 0], ["Sb", "4c", 0.25, 0.25, 0.25]], "relaxed_in": "r²SCAN+rVV10", "starting_structure": "a measured one from the Crystallography Open Database"}, "values": {"mean_linear_thermal_expansion_at_300_K_by_a_learned_potential_in_10⁻⁶/K": null, "mean_linear_thermal_expansion_from_300_to_1000_K_by_a_learned_potential_in_10⁻⁶/K": null, "mean_Grüneisen_parameter_at_300_K_by_a_learned_potential": null, "thermal_pressure_coefficient_at_300_K_by_a_learned_potential_in_MPa/K": null, "Reuss_bulk_modulus_at_300_K_by_a_learned_potential_in_GPa": null, "heat_capacity_at_constant_pressure_at_300_K_by_a_learned_potential_in_J/(K·mol_of_atoms)": null, "thermal_expansion_along_a_at_300_K_by_a_learned_potential_in_10⁻⁶/K": null, "thermal_expansion_along_b_at_300_K_by_a_learned_potential_in_10⁻⁶/K": null, "thermal_expansion_along_c_at_300_K_by_a_learned_potential_in_10⁻⁶/K": null}, "notes_on_the_results": {"notes": ["Thermal expansion, quasi-harmonic to first order, in the learned potential PET-OMat, which learned PBE. The potential itself relaxed the crystal, to 36.47 Å³ per atom, and every value here is for that structure, which DFT didn't relax. The expansion isn't settled, since some modes change so steeply with strain that the approximation fails by 300 K, as it does near a soft mode or in a very anharmonic crystal. Taken at face value it gives a mean linear coefficient of −7.7 × 10⁻⁶/K. The numbers that follow may be far off, and aren't counted as results. The phonons are on a dense mesh, with the crystal pulled and pushed a little. It leaves out electrons, spins, defects, melting and other changes of phase, and any anharmonicity beyond the modes' shift with strain.", "At 300 K the mean linear coefficient is −7.7 × 10⁻⁶/K. The mean coefficient is −9.7 at 100 K, −8.1 at 200 K, −7.6 at 400 K, −7.5 at 500 K, −7.5 at 700 K, −7.4 at 1000 K and −7.4 at 1300 K, and averages −7.5 from 300 to 1000 K. The modes and the stiffness are kept as at 0 K, so a real crystal's coefficient usually rises further when hot.", "At 300 K the coefficient is the mean Grüneisen parameter, −0.80, times the heat capacity, 1.10 J/(K cm³), over three times the bulk modulus, 37.9 GPa by Reuss's bound, all at the volume that zero-point motion gives at 0 K. The first two multiply to the thermal pressure coefficient, by which the pressure rises at fixed volume: −0.88 MPa/K.", "The lowest third of the modes, at 34 cm⁻¹ on average and with 56% of their kinetic energy on In, have a Grüneisen parameter of −4.73, and add −15.7 × 10⁻⁶/K to the mean coefficient. For the middle third (120 cm⁻¹, 51% on Sb) those are 0.99 and 3.2, and for the highest (159 cm⁻¹, 55% on Sb) 1.50 and 4.7.", "Modes with a negative Grüneisen parameter, which stiffen as the crystal swells, take 15.7 × 10⁻⁶/K from the mean coefficient, which is more than the rest adds. They lie at 30 cm⁻¹ on average, with 55% of their kinetic energy on In.", "Zero-point motion changes the static crystal's volume by +0.17%, and warming to 300 K by a further −0.80%. That takes the bulk modulus from the static crystal's 38.4 GPa to 40.1. The heat capacity at 300 K is 24.3 J/(K·mol of atoms) at constant volume, and 24.4 at constant pressure."]}, "run_times": {"this_calculation": ["The learned potential PET-OMat, relaxation (2 atoms): 10 s on 4 vCPUs (AMD EPYC).", "The learned potential PET-OMat, relaxation, and quasi-harmonic phonons in supercells (2-atom unit cell): 30 s on 4 vCPUs (AMD EPYC).", "Together these used 2.7 vCPU-minutes."]}}